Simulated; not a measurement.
{"formula": "CdIn2Te4", "space_group": "I-4", "property": "lattice thermal conductivity", "of": {"temperature_K": 300}, "method": {"name": "the phonons' Boltzmann equation with three-phonon, four-phonon and isotope scattering, and wave-like tunnelling between branches, on forces from r²SCAN+rVV10", "program": "The DFT code, phono3py 4.13 and FourPhonon 1.3, with our own scripts for the force constants", "known_error": "In our test of r²SCAN near 300 K on 44 crystals that are bonded in three dimensions, it lay typically 13% above single crystals' measured values and 50% above polycrystals', and one in ten was off by a factor of 2."}, "notes": ["The conductivity is a mean over directions, for the perfect lattice as it is at 0 K, whether or not that survives to this temperature.", "The force constants were fitted to the forces in 206 randomly displaced supercells, with Born charges found by perturbation theory with r²SCAN.", "The strongest bonds set the cubic forces' share, which says little of a loosely held atom.", "The carriers' medians are weighted by the heat that each mode carries, and that of the free path needn't be the product of the other two. These medians follow whichever modes still carry the heat, so more scattering can raise them.", "Branches are counted from the lowest at each wavevector.", "The phonons' mesh has 1,694 wavevectors, and a listed mode's share of the heat is that of all its equivalent wavevectors together. The modes nearest Γ also stand for the longer waves that the mesh misses, so their shares, and those of the lowest frequencies, depend on the mesh.", "Tunnelling between branches is in the conductivity, and is left out of the shares of the heat and of the medians.", "The grains' walls are taken to scatter every phonon. The values by axis within one grain include tunnelling.", "An element's sites are numbered in the order in which the structure lists them.", "Wavevectors q are in the reciprocal axes of the conventional cell.", "The values leave out spin–orbit coupling.", "The remaining notes are on the crystal's structure and ground state.", "The gap in r²SCAN+rVV10 is typically 20 to 30% too narrow, by our tests.", "With spin–orbit coupling a gap in r²SCAN+rVV10 is usually too narrow, so it needn't be nearer the real one than the gap without."], "structure": {"cell": {"a": 6.292, "c": 12.475}, "sites": [["Cd", "2a", 0, 0, 0], ["In", "2b", 0, 0, 0.5], ["In", "2c", 0, 0.5, 0.25], ["Te", "8g", 0.2236, 0.2721, 0.6376]], "relaxed_in": "r²SCAN+rVV10", "starting_structure": "a measured one from the Crystallography Open Database"}, "values": {"conductivity_W_per_m_K": 2.7, "conductivity_by_axis_W_per_m_K": {"a": 2.6, "b": 2.6, "c": 2.8}, "isotopically_pure_conductivity_W_per_m_K": 2.7, "conductivity_in_100_nm_grains_W_per_m_K": 1.6, "conductivity_by_axis_within_one_100_nm_grain_W_per_m_K": {"a": 1.6, "b": 1.6, "c": 1.7}, "frequency_below_which_heat_is_carried_in_100_nm_grains_cm-1": {"50%": 31, "90%": 55}, "percent_of_heat_by_the_lowest_three_branches_in_100_nm_grains": 75, "lattice_thermal_diffusivity_mm2_per_s": 2.3, "isochoric_heat_capacity_MJ_per_m3_K": 1.14, "heat_carriers": {"median_free_path_nm": 54, "median_speed_km_per_s": 1.4, "median_lifetime_ps": 35, "percent_of_heat_capacity_that_carries_half_the_heat": 1.5}, "frequency_below_which_heat_is_carried_cm-1": {"50%": 26, "90%": 49}, "percent_of_heat_by_frequency_cm-1": {"0 to 10": 8, "10 to 20": 24, "20 to 30": 28, "30 to 40": 22, "40 to 50": 8, "50 to 60": 5, "over 60": 5}, "percent_of_heat_by_branch": {"1": 31, "2": 30, "3": 23, "4": 3, "5": 4, "6": 3, "7 to 21": 7}, "modes_that_carry_the_most_heat": [{"branch": 3, "at": "q = (1/11, 0, 1/7)", "equivalent_wavevectors": 8, "frequency_cm-1": 18, "speed_km_per_s": 2.9, "lifetime_ps": 63, "percent_of_heat": 2.5}, {"branch": 3, "at": "q = (1/11, 0, 0)", "equivalent_wavevectors": 4, "frequency_cm-1": 13, "speed_km_per_s": 2.6, "lifetime_ps": 110, "percent_of_heat": 2.3}, {"branch": 1, "at": "q = (1/11, 0, 1/7)", "equivalent_wavevectors": 8, "frequency_cm-1": 7, "speed_km_per_s": 1.3, "lifetime_ps": 250, "percent_of_heat": 2.1}, {"branch": 2, "at": "q = (1/11, 0, 0)", "equivalent_wavevectors": 4, "frequency_cm-1": 9, "speed_km_per_s": 1.8, "lifetime_ps": 190, "percent_of_heat": 1.9}, {"branch": 1, "at": "q = (1/11, 0, 0)", "equivalent_wavevectors": 4, "frequency_cm-1": 8, "speed_km_per_s": 1.8, "lifetime_ps": 190, "percent_of_heat": 1.8}, {"branch": 3, "at": "q = (0, 0, 1/7)", "equivalent_wavevectors": 2, "frequency_cm-1": 10, "speed_km_per_s": 2.7, "lifetime_ps": 200, "percent_of_heat": 1.6}, {"branch": 2, "at": "q = (1/11, 0, 1/7)", "equivalent_wavevectors": 8, "frequency_cm-1": 12, "speed_km_per_s": 1.9, "lifetime_ps": 83, "percent_of_heat": 1.5}, {"branch": 3, "at": "q = (1/11, 1/11, 1/7)", "equivalent_wavevectors": 8, "frequency_cm-1": 25, "speed_km_per_s": 2.9, "lifetime_ps": 40, "percent_of_heat": 1.5}], "heat_capacity_weighted_anharmonic_linewidth_percent_of_frequency": 1.2, "cubic_forces_at_classical_thermal_displacements_percent_of_harmonic": 20, "four_phonon_percent_of_heat_carrying_phonons_scattering": 13, "tunnelling_percent_of_conductivity": 2}, "measured": ["Measured: thermal conductivity 1.2 W/(m K) (300 K)."], "ground_state": {"method": "r²SCAN+rVV10", "program": "dft", "energy_above_hull_meV_per_atom": 0, "magnetic_order": "none"}, "notes_on_the_results": {"notes": ["The conductivity would be 17% higher without four-phonon scattering, and 1% lower in the relaxation-time approximation.", "Our own correction for the longest sound waves, which phono3py's mesh samples poorly, gives 9% of the conductivity.", "By the fitted force constants, the lowest optical mode at Γ is 46 cm⁻¹, moving the atoms mostly perpendicular to c, with 54% of its kinetic energy on Te, 24% on Cd and 22% on In (16% on In2); and the lowest mode of the waves that double the cell, at q = (1/2, 1/2, 0), is 24 cm⁻¹, with 55% of its kinetic energy on Te, 31% on In (20% on In2 and 11% on In1) and 14% on Cd. Under 40 cm⁻¹ the fit can be off by tens of cm⁻¹, and can hide a weak instability. A mode can be low because its atoms are heavy, so these shares needn't show which atom is held most loosely.", "A separate calculation of its harmonic spectrum, by frozen waves, found no imaginary mode at its own wavevectors."]}, "run_times": {"this_property": ["Drawing of randomly displaced supercells: 2 s on 4 vCPUs (AMD EPYC).", "r²SCAN+rVV10 single point, 209 runs: from 11 s (21 atoms, 9 k-points) to 4.8 min (35 atoms, 12 k-points) on 4 vCPUs, summing to 2.4 h.", "r²SCAN+rVV10 single point (35 atoms, 9 k-points): 22 s on 16 vCPUs (AMD EPYC).", "r²SCAN DFPT permittivity and Born charges with their ground state (7 atoms, 5×5×5 k-mesh, 9×9×9 k-mesh for the density and further k-points of its own for the field's response): 2.1 min on 16 vCPUs (Intel Xeon).", "phono3py and FourPhonon, phonon Boltzmann transport with three-phonon scattering and randomly sampled four-phonon processes, after a fit of force constants to given forces (7 atoms, 1,694 three-phonon q-points): 4.0 min on 16 vCPUs (AMD EPYC).", "Together these used 11 vCPU-hours."]}}